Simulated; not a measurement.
{"formula": "Ca(H2PO4)2·H2O", "space_group": "P-1", "property": "dielectric response", "method": {"name": "r²SCAN perturbation theory for the field, and r²SCAN+rVV10 finite displacements for the vibrations, at 0 K", "program": "dft"}, "notes": ["Any group that turns in the real crystal, and would add to the static permittivity, is held here in one orientation.", "The indices and the reflectance, at normal incidence, hold well below the gap and above the vibrations, and the polarisability is by Clausius and Mossotti's relation. A single permittivity is a mean over directions, and the single index and the reflectance follow from the mean electronic permittivity. The principal indices are listed lowest first, and the birefringence is their spread.", "Tensors have x along a and y in the plane of a and b, and a Born tensor is that of the atom at its site's listed position, with a row for each direction of the field. An element's sites are numbered in the structure's order.", "The listed frequencies are harmonic, at Γ and transverse, with each degenerate set given once. Stability away from Γ wasn't calculated.", "The remaining notes are on the crystal's structure and ground state.", "The gap in r²SCAN+rVV10 is typically 20 to 30% too narrow, by our tests."], "caution": "Some of these results are doubtful; see the notes after them.", "structure": {"cell": {"a": 5.582, "b": 6.139, "c": 11.851, "alpha": 93.12, "beta": 96.38, "gamma": 114.05}, "sites": [["Ca", "2i", 0.0388, 0.2746, 0.1035], ["H", "2i", 0.0462, 0.2147, 0.4922], ["H", "2i", 0.0494, 0.639, 0.3079], ["H", "2i", 0.1611, 0.618, 0.6948], ["H", "2i", 0.3105, 0.4338, 0.7927], ["H", "2i", 0.3416, 0.7928, 0.522], ["H", "2i", 0.4363, 0.0452, 0.1954], ["P", "2i", 0.2708, 0.1136, 0.3738], ["P", "2i", 0.4692, 0.2226, 0.902], ["O", "2i", 0.0698, 0.5015, 0.7458], ["O", "2i", 0.1504, 0.2763, 0.4288], ["O", "2i", 0.1735, 0.8716, 0.4216], ["O", "2i", 0.2143, 0.0984, 0.2456], ["O", "2i", 0.2384, 0.1593, 0.9671], ["O", "2i", 0.253, 0.6718, 0.0348], ["O", "2i", 0.4061, 0.9779, 0.8281], ["O", "2i", 0.4178, 0.7538, 0.594], ["O", "2i", 0.4787, 0.4153, 0.817]], "relaxed_in": "r²SCAN+rVV10", "starting_structure": "a measured one from the Crystallography Open Database"}, "values": {"static_permittivity": 5.63, "electronic_permittivity": 2.35, "ionic_permittivity": 3.29, "refractive_index": 1.53, "principal_refractive_indices": [1.508, 1.535, 1.554], "birefringence": 0.046, "reflectance_below_the_gap": 0.044, "electronic_polarisability_Å3_per_formula_unit": 13.6, "static_permittivity_tensor": [[6.66, 0.03, -0.44], [0.03, 5.02, 0.06], [-0.44, 0.06, 5.22]], "electronic_permittivity_tensor": [[2.4, 0.02, -0.02], [0.02, 2.31, -0.05], [-0.02, -0.05, 2.34]], "born_charges_e": [{"site": "Ca", "mean": 2.45, "tensor": [[2.54, 0.09, 0.02], [0.15, 2.48, -0.09], [0.08, -0.11, 2.33]]}, {"site": "H1", "mean": 0.78, "tensor": [[0.91, 0.35, -0.62], [0.25, 0.48, -0.24], [-0.59, -0.35, 0.94]]}, {"site": "H2", "mean": 0.63, "tensor": [[0.33, 0.07, 0.06], [0.06, 0.88, 0.46], [0.06, 0.44, 0.68]]}, {"site": "H3", "mean": 0.58, "tensor": [[0.58, 0.14, -0.12], [0.14, 0.64, -0.2], [-0.12, -0.18, 0.51]]}, {"site": "H4", "mean": 0.78, "tensor": [[1.31, -0.27, 0.39], [-0.43, 0.45, -0.17], [0.55, -0.14, 0.56]]}, {"site": "H5", "mean": 0.76, "tensor": [[0.78, -0.27, 0.62], [-0.23, 0.47, -0.24], [0.54, -0.32, 1.03]]}, {"site": "H6", "mean": 0.82, "tensor": [[1.42, -0.2, -0.47], [-0.33, 0.35, 0.13], [-0.8, 0.13, 0.68]]}, {"site": "P1", "mean": 3.24, "tensor": [[3.21, 0.02, -0.24], [0.04, 2.98, -0.2], [-0.05, -0.22, 3.53]]}, {"site": "P2", "mean": 3.23, "tensor": [[3.35, -0.07, -0.02], [0.16, 3.41, -0.07], [-0.03, 0.08, 2.93]]}, {"site": "O1", "mean": -1.16, "tensor": [[-1.24, 0.07, -0.04], [0.1, -1.21, -0.13], [-0.16, -0.13, -1.02]]}, {"site": "O2", "mean": -1.37, "tensor": [[-1.69, 0.27, 0.71], [0.21, -1.04, -0.01], [0.65, -0.03, -1.39]]}, {"site": "O3", "mean": -1.7, "tensor": [[-1.32, -0.1, 0.02], [-0.02, -1.98, 0.34], [0.03, 0.54, -1.8]]}, {"site": "O4", "mean": -1.61, "tensor": [[-1.49, 0.14, 0.1], [0.19, -1.02, 0.19], [0.11, 0.25, -2.32]]}, {"site": "O5", "mean": -1.57, "tensor": [[-1.89, -0.23, 0.56], [-0.27, -1.4, 0.06], [0.57, 0.04, -1.41]]}, {"site": "O6", "mean": -1.55, "tensor": [[-1.84, -0.26, -0.51], [-0.28, -1.46, 0], [-0.54, -0.08, -1.35]]}, {"site": "O7", "mean": -1.47, "tensor": [[-1.63, 0.31, 0.47], [0.27, -1.51, -0.47], [0.61, -0.49, -1.27]]}, {"site": "O8", "mean": -1.41, "tensor": [[-1.81, -0.35, -0.48], [-0.34, -1.02, 0.12], [-0.44, 0.12, -1.39]]}, {"site": "O9", "mean": -1.42, "tensor": [[-1.52, 0.29, -0.45], [0.31, -1.5, 0.53], [-0.46, 0.46, -1.25]]}], "infrared_active_frequencies_cm-1": [72, 88, 96, 120, 144, 155, 181, 204, 211, 222, 232, 237, 250, 280, 311, 343, 354, 401, 453, 487, 492, 515, 535, 549, 568, 582, 641, 666, 733, 809, 882, 892, 935, 957, 966, 1002, 1081, 1086, 1146, 1160, 1184, 1266, 1273, 1290, 1680, 2811, 2954, 3022, 3243, 3399, 3570], "permittivity_that_each_adds": [0.25, 0.07, 0.04, 0.21, 0.08, 0.05, 0.26, 0.19, 0.07, 0.3, 0.32, 0.12, 0.12, 0.04, 0.01, 0.01, 0.01, 0.07, 0.01, 0.13, 0.12, 0.08, 0.04, 0.0, 0.03, 0.0, 0.01, 0.01, 0.07, 0.05, 0.01, 0.01, 0.01, 0.03, 0.08, 0.01, 0.03, 0.11, 0.01, 0.01, 0.04, 0.02, 0.0, 0.02, 0.01, 0.04, 0.03, 0.02, 0.02, 0.01, 0.0], "other_optical_frequencies_cm-1": [49, 88, 109, 123, 125, 132, 136, 147, 151, 161, 178, 192, 223, 229, 251, 262, 271, 298, 334, 360, 394, 430, 481, 498, 516, 527, 530, 573, 582, 622, 666, 721, 804, 900, 908, 928, 959, 970, 983, 1013, 1115, 1170, 1195, 1220, 1262, 1282, 1328, 1689, 2826, 2975, 3020, 3110, 3401, 3573], "highest_polar_longitudinal_frequency_cm-1": 3583}, "measured": ["Measured: refractive index 1.5292."], "ground_state": {"method": "r²SCAN+rVV10", "program": "dft", "energy_above_hull_meV_per_atom": 0, "magnetic_order": "none"}, "notes_on_the_results": {"notes": ["Light that passes straight through the layers has indices of 1.518 and 1.550, which differ by 0.032.", "For a field straight across the layers the static permittivity is 5.22. Of the 3.29 that the ions add to the mean permittivity, 0.32 comes from the vibration at 232 cm⁻¹ (kinetic energy 57% Ca and 38% O) and 0.30 from that at 222 cm⁻¹ (54% O and 41% Ca). The lowest vibration that adds 0.1 or more is at 72 cm⁻¹ (71% O and 17% P), and adds 0.25. The polar vibrations' mean frequency, weighted by what each adds and taken over inverse squares, is 169 cm⁻¹.", "The lowest optical vibration's kinetic energy is 92% O, and the highest one's 95% H.", "A proton lies in a short hydrogen bond, which harmonic vibrations describe poorly.", "The structure's symmetry forbids piezoelectricity."], "on_the_method": {"known_error": "In our tests against measurements, in r²SCAN, electronic permittivities of main-group and closed-shell compounds were typically 4% too high (65 crystals), and static ones under 20 were 4% off (85, mostly measured at room temperature), but no tested crystal was molecular or hydrogen-bonded."}}, "run_times": {"this_property": ["r²SCAN+rVV10 finite-difference Γ-point phonons with their ground state (36 atoms, 30 k-points): 9.4 min on 16 vCPUs (Intel Xeon).", "r²SCAN DFPT permittivity and Born charges with their ground state (36 atoms, 30 k-points, further k-points of its own for the field's response): 22 s on 16 vCPUs (Intel Xeon).", "Together these used 2.6 vCPU-hours."]}}